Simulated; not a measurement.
{"formula": "C16H28N2NiO8", "space_group": "P-1", "property": "magnetic ground state among collinear orders", "method": {"name": "r²SCAN+rVV10", "program": "dft", "known_error": "On insulators without a U in our tests, it told rightly whether a magnet has a net moment or is an antiferromagnet in 124 of 135, missed measured ordered moments by 0.4 μB on average, and gave an order to 9 of 22 that really have none. Its competing phases and elements may have used any of our builds. Put on one zero, their energies agreed within 0.13 meV per atom in nine of ten, but about one magnetic run in fifty ended in another state."}, "notes": ["The moments are spins alone, and a site's is that within a sphere whose radius is about 0.4 of its atom's shortest bond.", "A label such as O3 counts that element's sites, in the structure's order.", "Without a U, the gap in r²SCAN+rVV10 of a compound with moments on an open d shell can be several times too narrow."], "caution": "Some of these results are doubtful; see the notes after them.", "structure": {"cell": {"a": 6.858, "b": 7.375, "c": 9, "alpha": 80.43, "beta": 69.6, "gamma": 87.06}, "sites": [["N", "2i", 0.0576, 0.107, 0.182], ["H", "2i", 0.0302, 0.3911, 0.1099], ["H", "2i", 0.0706, 0.4951, 0.6293], ["H", "2i", 0.1434, 0.7391, 0.1942], ["H", "2i", 0.1472, 0.7653, 0.6269], ["H", "2i", 0.1915, 0.053, 0.363], ["H", "2i", 0.2035, 0.9963, 0.6209], ["H", "2i", 0.2331, 0.332, 0.19], ["H", "2i", 0.2764, 0.7243, 0.3325], ["H", "2i", 0.2707, 0.4285, 0.4599], ["H", "2i", 0.355, 0.0166, 0.1709], ["H", "2i", 0.3805, 0.4328, 0.9015], ["H", "2i", 0.3988, 0.1978, 0.6356], ["H", "2i", 0.4075, 0.43, 0.6649], ["H", "2i", 0.4241, 0.1918, 0.9389], ["Ni", "1a", 0, 0, 0], ["C", "2i", 0.1494, 0.7936, 0.2981], ["C", "2i", 0.1514, 0.867, 0.7012], ["C", "2i", 0.154, 0.2926, 0.1132], ["C", "2i", 0.1669, 0.3804, 0.5819], ["C", "2i", 0.1966, 0.9966, 0.2566], ["C", "2i", 0.3074, 0.8113, 0.7865], ["C", "2i", 0.304, 0.3149, 0.6796], ["C", "2i", 0.3046, 0.2976, 0.9456], ["O", "2i", 0.0407, 0.2419, 0.5693], ["O", "2i", 0.185, 0.2684, 0.848], ["O", "2i", 0.2668, 0.864, 0.9231], ["O", "2i", 0.4637, 0.7249, 0.7189]], "relaxed_in": "r²SCAN+rVV10", "starting_structure": "a measured one from the Crystallography Open Database"}, "values": {"magnetic_order": "ferromagnetic", "kind_of_order_is_decided_in_this_method": false, "net_moment_μB_per_formula_unit": 2.0, "magnetisation_T": 0.055, "site_moments_μB": {"N": 0.05, "Ni": 1.61, "O3": 0.04}}, "ground_state": {"method": "r²SCAN+rVV10", "program": "dft", "energy_above_hull_meV_per_atom": 195}, "notes_on_the_results": {"notes": ["The lowest orders that were compared lie within 1 meV per magnetic atom of each other, so in this method the crystal would order only below about 10 K, if at all, unless other pairs of spins couple more strongly.", "The magnetic order is undecided, since the lowest states are too close to rank with confidence. One of them has opposed spins and no net moment, and the values are for another.", "This is the lowest state found from nine collinear starts. With the full k-points, and relaxed only where that promised a gain, the best other state, in which the share of Ni–Ni pairs that are opposed is none at 6.86 Å, all at 7.37 Å and all at 9.00 Å, lies within 0.1 meV per Ni of it.", "Other spin states of Ni were relaxed from the one that is given, of a net 2 μB per Ni, with any net moment held. They kept its symmetry, so another distortion could lower them. The state without spin polarisation lies 180 meV per Ni higher."]}}